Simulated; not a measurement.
{"formula": "Ce2MnN3", "space_group": "Immm", "property": "relaxed structure and formation energy", "method": {"name": "r²SCAN", "program": "dft", "known_error": "On magnetic metals in our tests, it missed measured formation enthalpies by 0.08 eV per atom and volumes by 2% on average."}, "notes": ["A learned potential took the relaxation's first steps, and DFT finished it. No distortion of lower symmetry was looked for, except any that an order of spins or orbitals brings, so the crystal may be unstable against one.", "The hull is built from a list of measured and predicted phases of these elements, in the same method. Most of those were relaxed by a learned potential and then loosely by DFT, which in a few left the potential's cell as it was.", "In our tests the cohesive energies of 22 transition metals missed by 0.4 eV per atom on average, and a compound carries its elements' errors in proportion.", "The states at the Fermi level are averaged over about 0.1 eV.", "A label such as N1 counts that element's sites, in the structure's order.", "The formation energy is relative to fcc Ce, antiferromagnetic δ-Mn (lower in r²SCAN than its usual form) and N₂ molecules.", "Our list of phases has no other structure of this formula, so none was compared.", "r²SCAN leaves the 4f electron of trivalent Ce at the Fermi level, which can make an insulator a metal. A partly filled 4f shell has several states in r²SCAN, and a calculation can end in one that is up to 0.1 eV per atom above the lowest.", "r²SCAN can give a metal moments that are too large, or that the real one lacks, and can choose the wrong order.", "The moment on Ce is the spin alone, without the orbital moment, which opposes the spin and is usually larger."], "values": {"formation_energy_eV_per_atom": -1.484, "energy_above_hull_meV_per_atom": 0, "cohesive_energy_eV_per_atom": 5.74, "band_gap_eV": 0.0, "states_at_fermi_level_per_eV_per_atom": 0.7, "unenhanced_sommerfeld_coefficient_mJ_per_K2_per_mol_of_atoms": 1.64, "density_g_per_cm3": 7.6, "volume_Å3_per_atom": 13.74, "magnetic_order": "antiferromagnetic", "kind_of_order_is_decided_in_this_method": true, "net_moment_μB_per_formula_unit": 0.0, "dimensions_of_bonding": 3, "is_polar": false, "nearest_neighbours_Å": {"Mn–N": 1.89, "Ce–N": 2.37}, "neighbours": {"Ce": "7 N (1 at 2.37, 2 at 2.53 and 4 at 2.58 Å), 4 Mn at 3.16 Å and 9 Ce at 3.49 to 3.79 Å", "Mn": "4 N (2 at 1.89 and 2 at 2.03 Å) and 8 Ce at 3.16 Å", "N1": "2 Mn at 1.89 Å (180° apart) and 4 Ce at 2.53 Å", "N2": "1 Mn at 2.03 Å and 5 Ce (1 at 2.37 and 4 at 2.58 Å)"}, "shortest_distances_of_other_pairs_Å": {"Mn–Mn": 3.49}, "lowest_mixture_of_other_formulas": [{"formula": "Ce3Mn2N6", "space_group": "I4/mmm", "share_of_atoms": 0.55, "formation_energy_eV_per_atom": -1.323, "structure_is_from": "Alexandria"}, {"formula": "CeN", "space_group": "Fm-3m", "share_of_atoms": 0.367, "formation_energy_eV_per_atom": -1.7, "structure_is_from": "the Materials Project"}, {"formula": "Mn4N", "space_group": "Pm-3m", "share_of_atoms": 0.083, "formation_energy_eV_per_atom": -0.31, "structure_is_from": "the Materials Project"}], "energy_above_that_mixture_meV_per_atom": -108}, "measured": ["Measured at an unlisted temperature: a = 3.444 Å, b = 3.750 Å and c = 12.460 Å (Zeitschrift für Naturforschung B 53, 63, 1998; COD 1005058). The relaxed volume is 2.4% larger. In the measured cell, the relaxed fractional coordinates put every atom within 0.02 Å of its measured place.", "The measured enthalpy of formation is −1.603 ± 0.016 eV per atom, by oxide-melt drop solution calorimetry, taken here to be of the form with space group Immm (Tessier et al., Zeitschrift für Anorganische und Allgemeine Chemie, 2001).", "Measurements find no magnetic order, from the magnetic susceptibility (a Pauli paramagnet; quoted by Niewa et al., Journal of Alloys and Compounds, 2002).", "A measured enthalpy of formation is usually for about 298 K, and from the elements in their standard states. It includes zero-point motion and the heat that the compound and its elements take up from 0 K, which a calculated formation energy leaves out.", "Measured: formation enthalpy -928 kJ/mol (oxide-melt drop solution calorimetry).", "Measured: volume 13.41 Å³/atom (diffraction)."], "structure": {"cell": {"a": 3.492, "b": 3.786, "c": 12.468}, "sites": [["Ce", "4i", 0, 0, 0.353], ["Mn", "2a", 0, 0, 0], ["N", "2d", 0.5, 0, 0.5], ["N", "4i", 0, 0, 0.1628]], "relaxed_in": "r²SCAN", "before_relaxation": {"source": "a measured one from the Crystallography Open Database", "space_group": "Immm", "cell": {"a": 3.444, "b": 3.75, "c": 12.46}, "sites": [["Ce", "4i", 0, 0, 0.3533], ["Mn", "2a", 0, 0, 0], ["N", "2d", 0.5, 0, 0.5], ["N", "4i", 0, 0, 0.1638]]}}, "notes_on_the_results": {"notes": ["Through its 7 N, Ce shares faces with 2 Ce, edges with 7 Ce and 4 Mn, and corners with 6 Ce and 1 Mn. Through its 4 N, Mn shares edges with 8 Ce, and corners with 2 Ce and 2 Mn (Mn–N–Mn 180°).", "The relaxed crystal is itself among the listed phases, one from the Materials Project, and the Materials Project or the COD lists a sample in its space group."]}, "run_times": {"relaxation_and_ground_state": ["r²SCAN single point, 16 runs: from 12 s (6 atoms, 392 k-points, light settings) to 99 s (12 atoms, 196 k-points, spin-polarised, light settings) on 4 vCPUs (AMD EPYC), summing to 12 min.", "r²SCAN single point, 12 runs (12 atoms, spin-polarised): from 14 s (200 k-points, light settings) to 80 s (560 k-points) on 16 vCPUs (AMD EPYC), summing to 5.7 min.", "r²SCAN relaxation, 3 runs (spin-polarised): from 59 s (6 atoms, 480 k-points, 7 steps) to 2.7 min (12 atoms, 270 k-points, 9 steps) on 16 vCPUs (AMD EPYC), summing to 5.3 min.", "r²SCAN single point with band energies (12 atoms, 560 k-points, bands at 383 k-points, spin-polarised): 56 s on 16 vCPUs (AMD EPYC).", "Together these used 4.0 vCPU-hours."]}}